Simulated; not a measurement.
{"formula": "Cs2ZnTe2", "space_group": "Ibam", "property": "relaxed structure and formation energy", "method": {"name": "r²SCAN+rVV10", "program": "dft"}, "notes": ["A learned potential took the relaxation's first steps, and DFT finished it. No distortion of lower symmetry was looked for, except any that an order of spins or orbitals brings, so the crystal may be unstable against one.", "The values with spin–orbit coupling rest on a further run, with no atom moved. All the others leave it out.", "The hull is built from a list of measured and predicted phases of these elements, in the same method. Most of those were relaxed by a learned potential and then loosely by DFT, which in a few left the potential's cell as it was.", "The formation energy is relative to bcc Cs, hcp Zn and trigonal Te.", "Our list of phases has no other structure of this formula, so none was compared.", "The gap in r²SCAN+rVV10 is typically 20 to 30% too narrow, by our tests.", "With spin–orbit coupling a gap in r²SCAN+rVV10 is usually too narrow, so it needn't be nearer the real one than the gap without."], "structure": {"cell": {"a": 7.78, "b": 15.141, "c": 7.114}, "sites": [["Cs", "8j", 0.1755, 0.3558, 0], ["Zn", "4a", 0, 0, 0.25], ["Te", "8j", 0.1779, 0.0983, 0]], "relaxed_in": "r²SCAN+rVV10", "before_relaxation": {"source": "a calculated one, made by putting other elements into a structure from the Materials Project or the Crystallography Open Database and relaxing it with the learned potential PET-OMat", "space_group": "Ibam", "cell": {"a": 7.966, "b": 15.437, "c": 7.263}, "sites": [["Cs", "8j", 0.1797, 0.3567, 0], ["Zn", "4a", 0, 0, 0.25], ["Te", "8j", 0.177, 0.0969, 0]]}}, "values": {"formation_energy_eV_per_atom": -1.08, "energy_above_hull_meV_per_atom": 0, "cohesive_energy_eV_per_atom": 2.73, "band_gap_eV": 2.6, "gap_is_direct": false, "least_direct_gap_eV": 2.64, "density_g_per_cm3": 4.65, "volume_Å3_per_atom": 41.9, "magnetic_order": "none", "formation_energy_with_spin_orbit_eV_per_atom": -1.075, "band_gap_with_spin_orbit_eV": 2.42, "least_direct_gap_with_spin_orbit_eV": 2.49, "dimensions_of_bonding": 3, "is_polar": false, "nearest_neighbours_Å": {"Zn–Te": 2.7, "Cs–Zn": 3.78}, "neighbours": {"Cs": "2 Zn at 3.78 Å, 6 Te at 3.80 to 3.97 Å and 2 Cs at 4.48 Å", "Zn": "4 Te at 2.70 Å, 2 Zn at 3.56 Å and 4 Cs at 3.78 Å [ZnTe₄ tetrahedron, angles 98 to 118°]", "Te": "2 Zn at 2.70 Å (82° apart) and 6 Cs at 3.80 to 3.97 Å"}, "lowest_mixture_of_other_formulas": [{"formula": "Cs6ZnTe4", "space_group": "P6_3mc", "share_of_atoms": 0.55, "formation_energy_eV_per_atom": -1.172, "structure_is_from": "Alexandria"}, {"formula": "Cs2Zn3Te4", "space_group": "Ibam", "share_of_atoms": 0.45, "formation_energy_eV_per_atom": -0.86, "structure_is_by_analogy": true}], "energy_above_that_mixture_meV_per_atom": -49}, "notes_on_the_results": {"notes": ["Through its 4 Te, Zn shares edges with 2 Zn. That count leaves out Cs.", "The relaxed crystal is itself among the listed phases, one built by analogy with a form of K₂ZnTe₂.", "No moments survive from a start with parallel spins.", "The band gap is indirect, from a point near k = (0, 1, 0.25) to a point near k = (0.21, 0, 0.37). The least direct gap lies at a point near k = (0, 1, 0.33). Here k is in the reciprocal axes of the conventional cell."], "on_the_method": {"known_error": "On compounds with a large volume per atom in our tests, it missed measured formation enthalpies by 0.06 eV per atom and volumes by 1.7% on average. Its competing phases and elements may have used any of our builds. Put on one zero, their energies agreed within 0.13 meV per atom in nine of ten, but about one magnetic run in fifty ended in another state."}}, "run_times": {"relaxation_and_ground_state": ["The learned potential PET-MAD, first guess at the structure, which DFT may not use (10 atoms): 12 s on 4 vCPUs (Intel Xeon).", "r²SCAN+rVV10 single point, 2 runs (10 atoms): 7 s (16 k-points) and 28 s (32 k-points, spin-polarised) on 4 vCPUs (Intel Xeon).", "r²SCAN+rVV10 relaxation, 2 runs (10 atoms): 6 s (96 k-points, 2 steps) and 15 s (32 k-points, 5 steps) on 16 vCPUs.", "r²SCAN+rVV10 single point with band energies, 2 runs (10 atoms, 32 k-points): 8 s (bands at 32 k-points) and 12 s (bands at 51 k-points) on 16 vCPUs.", "r²SCAN+rVV10 single point with band energies, 2 runs (10 atoms, 32 k-points): 27 s (bands at 30 k-points) and 32 s (bands at 15 k-points) on 4 vCPUs (Intel Xeon).", "r²SCAN+rVV10+SOC single point with band energies, 2 runs (10 atoms, 16 k-points): 7 s (bands at 12 k-points) and 27 s (with a search for the band edges over many further k-points) on 16 vCPUs.", "Together these used 27 vCPU-minutes."]}}